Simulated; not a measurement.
{"formula": "Li3Mg2BrO6", "space_group": "C2/m", "property": "orbital make-up of the electronic states", "method": {"name": "r²SCAN, with Löwdin's projections of the states", "program": "our DFT code", "known_error": "In our tests on 61 crystals, our DFT code and VASP agreed within 0.05 eV on a centre and 1 point on a share nine times in ten, but another choice of orbitals often changes a share by 10 to 60% of itself, and typically moves a centre by 0.1 eV, or by 0.3 for an early metal's d and 0.7 for a metal's p."}, "notes": ["Our DFT code projects the states on free atoms' orbitals, made orthogonal by Löwdin's method, and our own script averages over energy, so counts and shares are approximate.", "A shell's centre is the mean energy of the middle 80% of its filled states, over all its element's atoms, and its marks are the means around their 10% and 90% points. Its count includes its share of the bonds, so a formally empty shell has one too.", "What a shell has below the lowest energy that is counted, as in the 2s bands of N, O and F, is left out, so its count can be short.", "Energies are from the valence-band top, and states are counted down to −12 eV. A shell may have gaps between its marks, so its centre is a mean and needn't be a level. Weight in a distant band can pull a mark far out, and the centre too.", "The shares of the highest filled and the lowest empty state are means over any states that are degenerate with them. Those within 0.3 eV can differ, since a flatter band nearby can outweigh that state.", "The rest of the states lies in shells that aren't named, such as most elements' outer s, or in no orbital, as between the atoms. Most metals' empty p shells aren't projected on, so their neighbours' counts and shares take in part of that weight.", "These states are calculated without spin–orbit coupling, which would split Br 4p.", "The remaining notes are on the crystal's structure and ground state.", "The gap in r²SCAN is typically 20 to 30% too narrow, by our tests."], "values": {"filled_shells": {"Br 4p": {"electrons_per_atom": 2.6, "centre_eV": -7.09, "lower_mark_eV": -7.4, "upper_mark_eV": -6.3}, "O 2p": {"electrons_per_atom": 5.1, "centre_eV": -2.71, "lower_mark_eV": -5.7, "upper_mark_eV": -1.3}}, "shares_within_0.3_eV_of_the_valence_band_top_percent": {"O 2p": 85, "the rest": 15}, "shares_within_0.3_eV_of_the_conduction_band_bottom_percent": {"O 2p": 45, "Br 4p": 42, "the rest": 14}, "shares_of_the_highest_filled_state_percent": {"O 2p": 85, "the rest": 15}, "shares_of_the_lowest_empty_state_percent": {"O 2p": 42, "Br 4p": 40, "the rest": 19}}, "structure": {"cell": {"a": 5.163, "b": 8.957, "c": 5.144, "beta": 109.43}, "sites": [["Li", "2a", 0, 0, 0], ["Li", "4g", 0, 0.342, 0], ["Mg", "4h", 0, 0.1672, 0.5], ["Br", "2d", 0, 0.5, 0.5], ["O", "4i", 0.2541, 0, 0.7305], ["O", "8j", 0.2379, 0.3392, 0.7333]], "relaxed_in": "r²SCAN", "starting_structure": "a calculated one from the Open Quantum Materials Database"}, "ground_state": {"method": "r²SCAN", "program": "our DFT code", "energy_above_hull_meV_per_atom": 109, "magnetic_order": "none"}, "run_times": {"this_property": ["Our DFT code, r²SCAN single point with density of states (12 atoms, 180 k-points, 2,028-point k-mesh for the density of states): 21 s on 16 vCPUs (Intel Xeon)."]}}